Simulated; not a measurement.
{"formula": "Ni12Zn3Al", "space_group": "P4/mmm", "property": "orbital make-up of the electronic states", "method": {"name": "r²SCAN, with Löwdin's projections of the states", "program": "our DFT code", "known_error": "In our tests on 61 crystals, our DFT code and VASP agreed within 0.05 eV on a centre and 1 point on a share nine times in ten, but another choice of orbitals often changes a share by 10 to 60% of itself, and typically moves a centre by 0.1 eV, or by 0.3 for an early metal's d and 0.7 for a metal's p."}, "notes": ["Our DFT code projects the states on free atoms' orbitals, made orthogonal by Löwdin's method, and our own script averages over energy, so counts and shares are approximate.", "A shell's centre is the mean energy of the middle 80% of its filled states, over all its element's atoms, and its marks are the means around their 10% and 90% points. Its count includes its share of the bonds, so a formally empty shell has one too.", "In our tests against measurement (in arXiv:1505.05245 and arXiv:2007.11150), r²SCAN put the d states of Zn and Cd 1.6 to 3.2 eV too high.", "Energies are from the Fermi level, and states are counted down to −12 eV, or −17 for Zn 3d and Al 3p. A shell may have gaps between its marks, so its centre is a mean and needn't be a level. Weight in a distant band can pull a mark far out, and the centre too.", "Densities of states are of both spins, and are converged to about 5%, except beside narrow peaks and in dips. Those at the Fermi level are averaged over about 0.1 eV, so beside a steep edge they take in its tail.", "The rest of the states lies in shells that aren't named, such as most elements' outer s, or in no orbital, as between the atoms. Most metals' empty p shells aren't projected on, so their neighbours' counts and shares take in part of that weight.", "The remaining notes are on the crystal's structure and ground state.", "r²SCAN can give a metal moments that are too large, or that the real one lacks, and can choose the wrong order."], "structure": {"cell": {"a": 3.531, "c": 14.127}, "sites": [["Ni", "1a", 0, 0, 0], ["Ni", "1b", 0, 0, 0.5], ["Ni", "2g", 0, 0, 0.2504], ["Ni", "4i", 0, 0.5, 0.1251], ["Ni", "4i", 0, 0.5, 0.3756], ["Zn", "1c", 0.5, 0.5, 0], ["Zn", "2h", 0.5, 0.5, 0.2499], ["Al", "1d", 0.5, 0.5, 0.5]], "relaxed_in": "r²SCAN", "starting_structure": "a calculated one from the Alexandria database"}, "values": {"filled_shells": {"Ni 3d": {"electrons_per_atom": 8.9, "centre_eV": -1.91, "lower_mark_eV": -3.7, "upper_mark_eV": -0.6}, "Zn 3d": {"electrons_per_atom": 10.0, "centre_eV": -7.26, "lower_mark_eV": -7.5, "upper_mark_eV": -6.5}, "Al 3p": {"electrons_per_atom": 2.5, "centre_eV": -4.31, "lower_mark_eV": -7.4, "upper_mark_eV": -1.7}}, "states_at_the_fermi_level_per_eV_per_atom": 0.63, "mean_states_per_eV_per_atom_in_ranges_from_the_fermi_level": {"−1.5 to 0 eV": 2.0, "−0.3 to 0 eV": 0.7, "0 to 0.3 eV": 0.62, "0 to 1.5 eV": 0.43}, "shares_at_the_fermi_level_percent": {"Ni 3d": 78, "Al 3p": 1, "Zn 3d": 1, "the rest": 20}, "states_at_the_fermi_level_per_eV_per_atom_of_its_element": {"Ni 3d": 0.65, "Zn 3d": 0.024, "Al 3p": 0.14}}, "ground_state": {"method": "r²SCAN", "program": "our DFT code", "energy_above_hull_meV_per_atom": 17, "magnetic_order": "ferromagnetic"}, "notes_on_the_results": {"notes": ["Within 1.5 eV of the Fermi level the density of states, per eV and atom and averaged over about 0.1 eV, is highest (2.82) at −1.30 eV. It stays above half of that from −1.83 to −0.43 eV, which reaches beyond those 1.5 eV. Within 1.5 eV of the Fermi level it is lowest (0.26) at +1.25 eV."]}, "run_times": {"this_property": ["Our DFT code, r²SCAN single point with density of states (16 atoms, 300 k-points, 1,805-point k-mesh for the density of states, spin-polarised): 70 s on 16 vCPUs (AMD EPYC)."]}}